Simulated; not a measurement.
{"property": "migration barrier, by several methods", "host": "SrTiO3", "host_structure": "tetragonal", "defect": "interstitial Ge", "charge": 4, "unpaired_electrons": 0, "definition": "The highest point of the lowest path that was found on which the guest can travel without end in at least one direction, counted from the defect's lowest form (a form is a relaxed local minimum), at a fixed charge and spin. As for diffusion in equilibrium, the path needn't pass through that form, though a guest that starts there has to get out of it first. The guest may take a host atom's site while that atom stays beside it (within 3.3 Å for the lowest form, unless the path has a lower one, and about 4.7 Å on the way, or 0.3 Å more in the larger cell). It leaves out the energy to form the defect, and any trapping at others. That path is r²SCAN's, for travel in all three dimensions, to within about 0.05 eV. A rough first look in r²SCAN tried the charges +4, +2 and 0, and set aside 0, for which it had no lowest form that held its carriers. This one was taken as the lowest of the rest over part of the gap. It needn't be the stable one at a given Fermi level.", "in_every_method": "The structures are r²SCAN's, in fixed supercells on the host's r²SCAN lattice, and the other methods' values are at those. A method shares the doubts of those that it builds on. There is no zero-point, thermal or spin–orbit term, and the two functionals have no added dispersion term. The values are for supercells with no spin polarisation, and a state with opposite moments on two parts of the defect can be lower. A charged cell has a uniform background, and no correction, which would nearly cancel in a barrier.", "check_against_measurements": "The only measured barriers of interstitials in oxides were of H, Li and He in TiO₂, SnO₂ and In₂O₃. The methods agreed far better with each other than with those. The search can miss a lower form or path, which no later method would mend, and a measured barrier can include trapping or be along a harder direction.", "methods": [{"method": "r²SCAN", "program": "dft", "how": "Plane-wave PAW DFT, on the host's r²SCAN lattice, with the supercell fixed and all atoms free. Forms were relaxed from many starts and joined by climbing-image elastic bands, in r²SCAN at 420 eV, in 80 sites with one mean-value k-point. The search then went on from its low forms and hops in 270 sites with one mean-value k-point. In all it took 138 relaxations and 130 bands in r²SCAN. r²SCAN's barrier is from single points on the deciding structures, at 520 eV with 2×2×2 k-points. Those runs were made earlier, and aren't among the times below.", "known_error": "It missed 5 measured barriers in oxides by 0.42 eV on average (at worst 1.16 too low).", "barrier_eV": 0.86}, {"method": "HSE06", "program": "dft", "how": "r²SCAN's value, plus the change from r²SCAN to HSE06 in self-consistent single points, in 80 sites at 520 eV with one mean-value k-point.", "known_error": "It missed 5 measured barriers in oxides by 0.44 eV on average (at worst 1.17 too low).", "doubts": ["Some of these results are doubtful; see the notes after them."], "barrier_eV": 0.89, "notes_on_the_results": {"doubts": ["r²SCAN's value in the smaller cell, where this and the later corrections are taken, differs from the larger cell's by 0.22 eV."]}}, {"method": "RPA+ on r²SCAN's orbitals", "program": "dft", "how": "r²SCAN's value, plus the change from r²SCAN to exact exchange with random-phase correlation and a local short-range correction, evaluated once on r²SCAN's orbitals. That is for the whole cell of 80 sites at 500 eV, without the cores' correlation, at the one k-point (½, ½, 0).", "known_error": "It missed 5 measured barriers in oxides by 0.47 eV on average (at worst 1.16 too low). Another k-point moved its change by up to 0.24 eV in a test with a small gap, and by 0.03 or less in four others.", "barrier_eV": 0.83, "each_run_with_its_scf": ["16.9 minutes on 32 vCPUs, with 21 GiB", "19.9 minutes on 32 vCPUs, with 21 GiB"]}, {"method": "RPA+ on HSE06's orbitals", "program": "dft", "how": "HSE06's value, plus the change from HSE06 to exact exchange with random-phase correlation and a local short-range correction, evaluated once on HSE06's orbitals. That is for the whole cell of 80 sites at 500 eV, without the cores' correlation, at the one k-point (½, ½, 0).", "known_error": "It missed 5 measured barriers in oxides by 0.47 eV on average (at worst 1.16 too low). Other k-points moved its change by up to 0.05 eV in five hops in Si and Ge.", "barrier_eV": 0.83, "each_run_with_its_scf": ["21.8 minutes on 32 vCPUs, with 29 GiB", "19.8 minutes on 32 vCPUs, with 29 GiB"]}, {"method": "CCSD(T) embedded in RPA+", "program": "dft", "how": "The value in RPA+ on HSE06's orbitals, plus the change when coupled cluster with singles, doubles and perturbative triples replaces it for 74 electrons on and around 1 Ge, 6 O and 2 Ti, in the same cell and at the same k-point. It keeps about 8 to 11 virtual natural orbitals for each occupied one, with an MP2 correction for more. The rest of the crystal stays in RPA+.", "known_error": "It missed 5 measured barriers in oxides by 0.46 eV on average (at worst 1.13 too low). A larger region or more virtual orbitals moved it by up to 0.03 eV in five simple closed-shell hops.", "barrier_eV": 0.73, "each_run_with_its_scf_and_rpa": ["74.2 minutes on 32 vCPUs, with 38 GiB", "71.7 minutes on 32 vCPUs, with 38 GiB"]}], "warnings_in_those_runs": {"correlation_precision": "With these settings, the correlated method runs partly below double precision."}, "structures": {"about": "r²SCAN's places in the smaller cell, in Å, of the atoms near the change, at the minimum and then at the saddle, where like atoms are paired by nearness. The saddle needn't lie beside the minimum, so the arrows needn't show a single hop, and an atom's periodic image may be nearer to the guest than the place that is shown. A star marks CCSD(T)'s region.", "unit_cell_ang": [[5.518, 0.0, 0.0], [0.0, 5.518, 0.0], [0.0, 0.0, 7.827]], "supercell_ang": [[-11.036, 0.0, 0.0], [0.0, 11.036, 0.0], [5.518, -5.518, -7.827]], "atoms": ["Ge* 0.00 0.00 0.00 → 0.79 0.49 0.56", "O* 2.38 2.38 0.63 → 1.99 1.86 0.49", "O* -0.86 -0.86 1.20 → -0.54 -0.58 1.04", "O* 1.72 -0.25 0.68 → 2.11 -0.59 1.02", "O* -0.25 1.72 0.68 → -0.42 1.85 0.47", "Ti* 3.50 0.89 0.63 → 3.71 0.80 0.77", "O* 0.46 -1.49 -1.06 → 0.77 -1.45 -1.09", "O* -1.48 0.48 -1.06 → -1.94 0.65 -1.33", "Ti* 0.81 3.54 0.63 → 0.77 3.59 0.71", "Sr 1.08 1.09 -1.93 → 0.77 0.93 -2.00", "Ti 0.83 -2.28 0.86 → 0.77 -2.24 0.70", "Ti -2.28 0.84 0.85 → -2.15 0.80 0.77", "Sr 3.54 3.58 -1.36 → 3.52 3.52 -1.33", "Sr 3.51 3.54 2.66 → 3.53 3.58 2.70", "O 3.54 0.81 -1.30 → 3.50 0.65 -1.32", "Sr 0.79 0.82 2.85 → 0.76 0.89 3.20", "O 2.03 5.05 0.69 → 2.19 4.76 0.68", "O 5.05 2.03 0.70 → 4.86 2.20 0.57", "O 0.79 3.54 -1.30 → 0.78 3.55 -1.37", "O 3.48 0.83 2.66 → 3.61 0.98 2.64", "O 0.82 3.49 2.66 → 0.77 3.36 2.58", "Sr -2.08 -2.05 -1.28 → -1.96 -1.93 -1.28"]}, "run_times": ["r²SCAN single point, in the DFT code, 2 runs (81 atoms): 10 to 11 s each on 16 vCPUs (AMD EPYC).", "HSE06 single point, in the DFT code, 2 runs (81 atoms): 47 to 52 s each on 16 vCPUs (AMD EPYC).", "RPA+ single point on r²SCAN's orbitals, in the DFT code, 2 runs (81 atoms): 1,017 to 1,192 s each on 32 vCPUs (AMD EPYC).", "RPA+ single point on HSE06's orbitals, in the DFT code, 2 runs (81 atoms): 1,188 to 1,311 s each on 32 vCPUs (AMD EPYC).", "CCSD(T) within RPA+ single point on HSE06's orbitals, in the DFT code, 2 runs (81 atoms): 4,301 to 4,451 s each on 32 vCPUs (AMD EPYC)."]}